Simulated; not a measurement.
{"subject": "Diffusion of one Ru adatom at an A step (with a square microfacet), with Si in every third site of its edge, of Ru(0001)", "series": ["Ru adatoms at an A step (with a square microfacet) of Ru(0001), with a solute in its edge, in which the solute changes"], "substrate": "The cell has Ru₁₀₇Si and one adatom, in 8.07 × 19.12 Å at 90°, and is 24.5 Å high. It was cut from the hcp crystal (a = 2.691 Å in PBEsol, and r²SCAN+rVV10's c/a of 1.577), with close-packed rows along x, and its lowest 54 atoms are held. The slab is the vicinal (1 0 -1 8) face, whose straight steps have no kinks and lie only four or five rows apart. The added element's arrangement is a chosen model, and wasn't compared with others, such as mixed, clustered or misfitted ones. The clean slab was relaxed in each semilocal method, also from one random shake, which found nothing lower by over 0.02 eV. No other reconstruction was tried, whatever the real face does.", "method": {"PBEsol": "Plane-wave PAW in the DFT code, with a cutoff of 420 eV (the middle of a smooth one), 4 × 2 k-points shifted off Γ, Gaussian smearing of 0.15 eV extrapolated to zero, and a dipole correction. Spin is collinear, with a free moment. Each site and saddle is converged to 0.03 eV/Å on DFT's own forces, and each saddle's DFT curvature along its path is negative or nearly zero, unless a doubt says otherwise. Forces had an SCF tolerance of 1e-6 eV an atom, which is looser than the default. Each energy had the default, and the program's search for lower electronic states. In a magnetic slab that search keeps the order of the slab's moments.", "r²SCAN+rVV10": "Converged in the same way at its own lattice constant (+0.2%), with a cutoff of 450 eV. PBEsol's points didn't give its barriers, so it had a search of its own, from those paths.", "RPBE": "Converged in the same way at its own lattice constant (+1.6%), with a cutoff of 420 eV. Its points began at PBEsol's, and it had no search of its own for other sites or paths.", "search": "The learned potential PET-MAD-S v1.6.0 and then PET-OMAD-S v1.0.0, corrected to this case's 55 PBEsol points, proposed the structures. From 29 unlike places it found 12 sites and traced 10 paths between sites, and 6 exchanges with one surface atom, of which DFT followed the lowest if it came within about 0.6 eV of the hops. Every energy here is DFT's, but which sites a saddle joins, and the stability of each point in other directions, rest on that corrected potential.", "left_out": "The energies have no zero-point or thermal part, and no spin–orbit coupling. The cell is neutral, and the surface has no defects but those named."}, "known_errors": ["Against 5 measured barriers along steps, r²SCAN+rVV10's median error is 35% (0.27 eV), and against 10 measured Ehrlich–Schwoebel barriers it is 0.15 eV (120% of their mean size), with 0.68 eV the worst. PBEsol's are 39% and 136%, and RPBE's 30% and 98%. Always guessing the median measured value would err by 18% and 0.05 eV (44%), so both miss our marks. It was noticed afterwards that one measured descent probably counts from a trap at the step's brink. Counted so, r²SCAN+rVV10's median error falls to 0.10 eV (85%), which still misses. Real steps have kinks, at which descent can be easier. On flat faces, mostly of metals, r²SCAN+rVV10's barriers have a median error of 26% against 87 measurements, which misses our mark of 20%.", "Against 26 measured adsorption energies of metal atoms, nearly all on metals, r²SCAN+rVV10's median error is 26% (0.53 eV; always guessing the measured median gives 15%), and it binds too strongly in 21. That misses our mark of 10%.", "A harder search from other starts, begun on another potential, was made for 7 random cases of this sort (1 slower one had not ended, and may do worse). It changed none of 27 barriers by over 0.03 eV, and 1 more had a value in only one of the searches. Rearranged structures are only met by chance, and it met one over 0.1 eV below the usual search's lowest in none of those cases.", "In 4 random cases at steps, one more layer with a finer k-mesh and more vacuum changed barriers by a mean of 0.02 eV (4% of their mean size) and at most 0.05 eV, and adsorption energies by a mean of 0.01 eV (1% or less of their mean size) and at most 0.01 eV. It changed one case's Ehrlich–Schwoebel barriers by more, from +0.09 to -0.06 eV by a hop, and from -0.07 to -0.16 by exchange. Wider terraces weren't tried. "], "meanings": "An adsorption energy is from the clean slab and the free atom, and is negative where the atom binds. The terrace's hop runs along the step, between the first and second rows behind the edge's own. A barrier for descending counts from the lowest site at the brink, or from the terrace's if the brink has none. An Ehrlich–Schwoebel barrier is the descent's saddle less that of the terrace's hop. In an exchange the adatom takes the place of an atom of the edge, and pushes it out to the step's foot. Exchange on the terrace and along the foot isn't covered, though on some (100) faces it is the terrace's easier move.", "doubts": ["Some of these results are doubtful; see the notes after them."], "energies_eV": {"barrier for hopping along the step's foot": {"PBEsol": 1.294, "r²SCAN+rVV10": 1.165, "RPBE": 1.104}, "barrier for descending by a hop": {"PBEsol": 0.818, "r²SCAN+rVV10": 0.769, "RPBE": 0.686}, "barrier for descending by exchange": {"PBEsol": 0.365, "r²SCAN+rVV10": 0.331, "RPBE": 0.385}, "energy at the step's foot, from the terrace": {"PBEsol": -1.225, "RPBE": -0.983}, "adsorption energy at the step's foot": {"PBEsol": -7.343, "r²SCAN+rVV10": -6.272, "RPBE": -5.645}}, "agreement_between_methods": ["The barrier for hopping along the step's foot spans 0.190 eV among these 3 methods, or 16% of their mean size.", "The adsorption energy at the step's foot spans 1.698 eV among these 3 methods, or 26% of their mean size.", "Of descent by a hop and descent by exchange, descent by exchange is lower in PBEsol, r²SCAN+rVV10 and RPBE.", "They agree on the sign of each energy that more than one of them gives."], "rates_per_second": {"about": "At 25, 100, 250 and 400 °C, for crossing one copy of that saddle from the site that its barrier counts from, by transition-state theory with no tunnelling or recrossing. Every method takes PBEsol's prefactors, which treat the adatom alone, on a held slab, as a quantum harmonic oscillator. The prefactors haven't been checked against measurements, and an error of 0.1 eV in a barrier changes a rate 49-fold at 25 °C and 5.6-fold at 400 °C.", "hopping on the terrace": {"prefactor": "3.3e12, 3.3e12, 3.3e12, 3.3e12 (from vibrations of 3.5, 3.7 and 6.6 THz at the site, and 4.2 and 6.3 THz across the saddle)", "PBEsol": "1.7e0, 5.0e2, 3.3e5, 1.2e7", "r²SCAN+rVV10": "4.8e3, 2.8e5, 3.0e7, 4.0e8", "RPBE": "1.9e1, 3.4e3, 1.3e6, 3.4e7", "fastest_over_slowest": "2.8e3, 5.7e2, 92, 34"}, "hopping along the step's foot": {"prefactor": "7.3e12, 7.2e12, 7.1e12, 7.1e12 (from vibrations of 4.0, 4.0 and 6.2 THz at the site, and 2.5 and 5.8 THz across the saddle)", "PBEsol": "9.7e-10, 2.4e-5, 2.4e0, 1.4e3", "r²SCAN+rVV10": "1.5e-7, 1.3e-3, 4.2e1, 1.3e4", "RPBE": "1.6e-6, 8.8e-3, 1.6e2, 3.8e4", "fastest_over_slowest": "1.6e3, 3.7e2, 68, 26"}, "descending by a hop": {"prefactor": "2.7e12, 2.7e12, 2.7e12, 2.7e12 (from vibrations of 3.2, 4.2 and 6.8 THz at the site, and 4.9 and 7.0 THz across the saddle)", "PBEsol": "4.0e-2, 2.4e1, 3.5e4, 2.0e6", "r²SCAN+rVV10": "2.7e-1, 1.1e2, 1.0e5, 4.7e6", "RPBE": "6.8e0, 1.4e3, 6.6e5, 1.9e7", "fastest_over_slowest": "1.7e2, 61, 19, 9.7"}, "descending by exchange": {"prefactor": "3.3e12, 3.3e12, 3.3e12, 3.3e12 (assumed to be that for hopping on the terrace, so these rates may be tenfold off or more)", "PBEsol": "2.2e6, 3.9e7, 1.0e9, 6.1e9", "r²SCAN+rVV10": "8.4e6, 1.1e8, 2.1e9, 1.1e10", "RPBE": "1.0e6, 2.1e7, 6.4e8, 4.3e9", "fastest_over_slowest": "8.2, 5.4, 3.3, 2.5"}}, "sites_and_saddles_in_PBEsol": {"terrace site": {"nearest_neighbours_A": "1 Ru at 2.35, 1 Ru at 2.36, 1 Ru at 2.37", "distance_beyond_the_edge's_row_A": -2.96, "height_over_the_edge's_row_A": 1.73, "most_displaced_atom_of_the_slab": "Ru, by 0.18 Å", "adatom's_Bader_charge_e": -0.06, "adatom's_Hirshfeld_moment_muB": 0.0, "change_in_the_work_function_eV": -0.27, "atoms_around_the_adatom_A": "Ru 0.00 0.00 0.00; Ru -1.43 1.20 -1.42; Ru 1.49 1.13 -1.45; Ru 0.07 -1.30 -1.98; Ru 0.07 3.30 -1.02; Ru -2.64 -1.18 -2.01; Ru 2.77 -1.20 -2.01; Ru 0.06 0.79 -3.68"}, "saddle on the terrace": {"nearest_neighbours_A": "2 Ru at 2.29, 1 Ru at 2.64", "distance_beyond_the_edge's_row_A": -3.5, "height_over_the_edge's_row_A": 1.75, "most_displaced_atom_of_the_slab": "Ru, by 0.31 Å", "adatom's_Bader_charge_e": -0.06, "adatom's_Hirshfeld_moment_muB": 0.0, "change_in_the_work_function_eV": -0.24, "adatom's_rough_share_of_the_motion_along_the_path": 0.88, "atoms_around_the_adatom_A": "Ru 0.00 0.00 0.00; Ru 0.56 1.80 -1.30; Ru -1.00 -0.82 -1.89; Ru 1.78 -0.71 -1.82; Ru -2.27 1.67 -1.35; Ru 3.16 1.60 -1.39; Ru 0.40 -2.95 -2.42; Ru -0.90 1.31 -3.55; Ru -0.91 3.87 -0.94; Ru -3.65 -0.64 -1.93; Ru 0.40 -0.94 -4.07"}, "site at the brink": {"energy_over_the_terrace_site_eV": 0.062, "nearest_neighbours_A": "1 Si at 2.27, 1 Ru at 2.31, 1 Ru at 2.39", "distance_beyond_the_edge's_row_A": -0.53, "height_over_the_edge's_row_A": 1.6, "most_displaced_atom_of_the_slab": "Si, by 0.28 Å", "adatom's_Bader_charge_e": -0.41, "adatom's_Hirshfeld_moment_muB": 0.0, "change_in_the_work_function_eV": -0.24, "atoms_around_the_adatom_A": "Ru 0.00 0.00 0.00; Si 1.37 0.99 -1.52; Ru -1.56 0.94 -1.42; Ru -0.13 -1.45 -1.90; Ru 2.59 -1.34 -1.91; Ru -0.13 0.66 -3.56; Ru -2.85 -1.29 -1.92"}, "saddle of the descent by a hop": {"energy_over_the_terrace_site_eV": 0.88, "nearest_neighbours_A": "1 Ru at 2.20, 1 Si at 2.22", "distance_beyond_the_edge's_row_A": 0.79, "height_over_the_edge's_row_A": 1.38, "most_displaced_atom_of_the_slab": "Si, by 0.17 Å", "adatom's_Bader_charge_e": -0.38, "adatom's_Hirshfeld_moment_muB": 0.0, "change_in_the_work_function_eV": -0.29, "adatom's_rough_share_of_the_motion_along_the_path": 0.95, "atoms_around_the_adatom_A": "Ru 0.00 0.00 0.00; Ru 1.54 -0.41 -1.51; Si -1.40 -0.59 -1.62; Ru 0.13 -2.66 -1.97; Ru -1.22 1.64 -3.09; Ru 0.12 -0.67 -3.66; Ru 1.47 1.64 -3.11"}, "saddle of the descent by exchange": {"energy_over_the_terrace_site_eV": 0.427, "nearest_neighbours_A": "1 Si at 2.28, 1 Ru at 2.36, 1 Ru at 2.37", "distance_beyond_the_edge's_row_A": -0.41, "height_over_the_edge's_row_A": 1.05, "most_displaced_atom_of_the_slab": "Si, by 1.25 Å, with its neighbours 1 Ru at 2.28, 1 Ru at 2.29, 1 Ru at 2.33, 1 Ru at 2.49 Å", "adatom's_Bader_charge_e": -0.38, "adatom's_Hirshfeld_moment_muB": 0.0, "change_in_the_work_function_eV": -0.07, "adatom's_rough_share_of_the_motion_along_the_path": 0.44, "atoms_around_the_adatom_A": "Ru 0.00 0.00 0.00; Si 1.46 1.50 -0.90; Ru -2.05 0.74 -0.91; Ru -0.64 -1.76 -1.44; Ru 2.02 -1.57 -1.38; Ru -0.59 0.41 -2.94; Ru 3.57 0.53 -0.82; Ru 2.07 0.43 -3.07; Ru 0.66 2.81 -2.60; Ru -3.35 -1.63 -1.43; Ru 0.70 -1.85 -3.59"}, "site at the step's foot": {"energy_over_the_terrace_site_eV": -1.225, "nearest_neighbours_A": "2 Ru at 2.45, 2 Ru at 2.56, 1 Ru at 2.60", "distance_beyond_the_edge's_row_A": 2.27, "height_over_the_edge's_row_A": -0.08, "most_displaced_atom_of_the_slab": "Ru, by 0.08 Å", "adatom's_Bader_charge_e": -0.03, "adatom's_Hirshfeld_moment_muB": 0.0, "change_in_the_work_function_eV": -0.06, "atoms_around_the_adatom_A": "Ru 0.00 0.00 0.00; Ru -1.39 -0.15 -2.01; Ru 1.39 -0.15 -2.01; Ru 1.31 -2.16 -0.41; Ru -1.31 -2.16 -0.41; Ru 0.00 2.11 -1.52; Ru 0.00 -2.44 -2.54; Ru -2.70 2.12 -1.57; Ru 2.70 2.12 -1.57; Ru 0.00 1.07 -3.94"}, "saddle along the step's foot": {"energy_over_the_terrace_site_eV": 0.069, "nearest_neighbours_A": "1 Ru at 2.33, 1 Ru at 2.53, 1 Ru at 2.63, 1 Ru at 2.79", "distance_beyond_the_edge's_row_A": 2.66, "height_over_the_edge's_row_A": -0.04, "most_displaced_atom_of_the_slab": "Ru, by 0.14 Å", "adatom's_Bader_charge_e": 0.0, "adatom's_Hirshfeld_moment_muB": 0.87, "cell's_moment_muB": 0.95, "change_in_the_work_function_eV": -0.11, "adatom's_rough_share_of_the_motion_along_the_path": 0.95, "atoms_around_the_adatom_A": "Ru 0.00 0.00 0.00; Ru 0.21 -0.51 -2.26; Ru 0.17 -2.46 -0.56; Ru -1.14 1.72 -1.64; Ru 1.50 1.68 -1.64; Ru -2.50 -0.50 -2.10; Ru 2.88 -0.50 -2.17; Si -2.50 -2.68 -0.64; Ru 2.89 -2.60 -0.53; Ru -1.15 -2.81 -2.72; Ru 1.54 -2.79 -2.67"}}, "clean_surface": {"work_function_eV": {"PBEsol": 4.85, "r²SCAN+rVV10": 4.83, "RPBE": 4.56}, "largest_Hirshfeld_moment_of_an_atom_muB": {"PBEsol": 0.0, "r²SCAN+rVV10": 1.01, "RPBE": 0.0}}, "free_atom": {"moment_muB": {"PBEsol": 4.0, "r²SCAN+rVV10": 4.0, "RPBE": 4.0}}, "notes_on_the_results": {"doubts": ["The separate search in r²SCAN+rVV10 gave a lower barrier for hopping on the terrace. Its saddle isn't quite PBEsol's, so the difference may be a missed path's, and not the functional's.", "The methods give the adatom unlike spins at its lowest site, with 0.0 μB in PBEsol, 1.1 μB in r²SCAN+rVV10 and 0.0 μB in RPBE.", "The clean slab is magnetic in r²SCAN+rVV10 (up to 1.01 μB on an atom), but not in PBEsol and RPBE. That magnetism may be an error of the functional, which its values then carry."]}, "run_times": ["r²SCAN+rVV10 relaxation of a bulk metal in the DFT code (2 atoms): 12 s on 8 vCPUs (AMD EPYC).", "r²SCAN+rVV10 relaxation of a clean slab (108 atoms): 6,139 s on 16 vCPUs (AMD EPYC).", "PBEsol relaxation of a bulk metal in the DFT code (2 atoms): 8 s on 8 vCPUs (AMD EPYC).", "PBEsol relaxation of a clean slab, 2 runs (108 atoms): 357 to 802 s each on 16 vCPUs (AMD EPYC).", "search for sites and paths on the learned potential PET-MAD-S v1.6.0 (109 atoms): 1,133 s on 8 vCPUs (AMD EPYC).", "PBEsol single points that steer the search in the DFT code, 13 runs (109 atoms): 223 to 851 s each on 16 vCPUs (AMD EPYC).", "search for sites and paths on the learned potential PET-OMAD-S v1.0.0, corrected to the DFT points so far, 6 runs (109 atoms): 226 to 570 s each on 16 vCPUs (AMD EPYC, Intel Xeon).", "search for sites and paths on the learned potential PET-OMAD-S v1.0.0, corrected to the DFT points so far, 5 runs (109 atoms): 278 to 905 s each on 8 vCPUs (AMD EPYC, Intel Xeon).", "PBEsol points that settle a minimum, and its search for lower states, in the DFT code, 4 runs (109 atoms): 762 to 1,406 s each on 16 vCPUs (AMD EPYC).", "PBEsol points that settle a saddle, and its search for lower states, in the DFT code, 6 runs (109 atoms): 1,083 to 1,715 s each on 16 vCPUs (AMD EPYC).", "PBEsol single point of a clean slab, with the search for lower states, in the DFT code (108 atoms): 812 s on 16 vCPUs (AMD EPYC).", "PBEsol states of a free atom in the DFT code (1 atoms): 14 s on 8 vCPUs (AMD EPYC).", "PBEsol single points for the adatom's vibrations in the DFT code, 6 runs (109 atoms): 386 to 1,000 s each on 16 vCPUs (AMD EPYC).", "r²SCAN+rVV10 single point of a clean slab, with the search for lower states, in the DFT code (108 atoms): 7,207 s on 16 vCPUs (AMD EPYC).", "r²SCAN+rVV10 states of a free atom in the DFT code (1 atoms): 40 s on 8 vCPUs (AMD EPYC).", "r²SCAN+rVV10 points that settle a minimum, and its search for lower states, in the DFT code, 3 runs (109 atoms): 4,167 to 5,730 s each on 32 vCPUs (AMD EPYC).", "r²SCAN+rVV10 points that settle a saddle, and its search for lower states, in the DFT code, 12 runs (109 atoms): 3,465 to 18,003 s each on 32 vCPUs (AMD EPYC, AMD EPYC 9755, Intel Xeon).", "r²SCAN+rVV10 single points that steer the search in the DFT code, 16 runs (109 atoms): 1,039 to 9,195 s each on 16 vCPUs (AMD EPYC, Intel Xeon).", "convergence of a site or saddle in the DFT code, with no result as it ran out of memory, 2 runs: 2,682 to 5,041 s each on 16 vCPUs (AMD EPYC, Intel Xeon).", "r²SCAN+rVV10 points that settle a minimum, and its search for lower states, in the DFT code, 2 runs (109 atoms): 13,747 to 14,150 s each on 16 vCPUs (Intel Xeon).", "RPBE relaxation of a bulk metal in the DFT code (2 atoms): 8 s on 8 vCPUs (AMD EPYC).", "RPBE relaxation of a clean slab, 2 runs (108 atoms): 562 to 686 s each on 16 vCPUs (AMD EPYC).", "RPBE single point of a clean slab, with the search for lower states, in the DFT code (108 atoms): 789 s on 16 vCPUs (AMD EPYC).", "RPBE states of a free atom in the DFT code (1 atoms): 16 s on 8 vCPUs (AMD EPYC).", "RPBE points that settle a minimum, and its search for lower states, in the DFT code, 3 runs (109 atoms): 899 to 1,121 s each on 16 vCPUs (AMD EPYC).", "RPBE points that settle a saddle, and its search for lower states, in the DFT code, 6 runs (109 atoms): 1,087 to 1,917 s each on 16 vCPUs (AMD EPYC, Intel Xeon)."]}